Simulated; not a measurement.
{"formula": "C6H14N8O4", "space_group": "P2_1/c", "property": "refractive index and optical absorption", "method": {"name": "r²SCAN+rVV10 by independent particles, moved to HSE06's gap, without excitons, local fields, phonons or spin–orbit coupling", "program": "dft", "known_error": "In our tests on three crystals of molecules or rare-gas atoms the refractive index was 6 to 9% too high, partly because their relaxed cells are denser than the measured ones."}, "notes": ["Local fields, which are strong in a molecule or a molecular ion, would lower the index most along its bonds, and can halve the birefringence, though they hardly changed a carbonate's.", "The onsets rest on HSE06's gap, which is too narrow in such crystals, and leave out excitons, which lower a real edge and so take back much of that error, or reverse it. In our two tests, that gap lay 0.3 and 0.4 eV above the measured edge of absorption.", "The remaining notes are on the crystal's structure and ground state.", "In a crystal of molecules, the gap in r²SCAN+rVV10 was typically 35 to 45% narrower than by G₀W₀ in our tests."], "caution": "The crystal's structure or ground state is in some doubt; see the notes after the results.", "values": {"refractive_index_at_long_wavelengths": 1.71, "electronic_permittivity": 2.94, "refractive_index_at_589_nm": 1.75, "refractive_index_at_589_nm_by_polarisation": {"at 29° from a": 1.5, "along b": 1.86, "at 12° from c": 1.88}, "birefringence_at_long_wavelengths": 0.342, "birefringence_at_589_nm": 0.38, "abbe_number": 25, "onset_of_direct_absorption_at_1_per_μm_eV": 4.65, "onset_above_band_gap_eV": 0.4, "onset_of_direct_absorption_at_10_per_μm_eV": 4.68, "direct_absorption_at_589_nm_per_μm": 0, "efficiency_of_an_ideal_solar_cell_0.5_μm_thick_by_direct_absorption_percent": 0.0}, "structure": {"cell": {"a": 3.693, "b": 11.872, "c": 12.836, "beta": 107.19}, "sites": [["C", "4e", 0.042, 0.0769, 0.4665], ["C", "4e", 0.0561, 0.5417, 0.9356], ["C", "4e", 0.2642, 0.1158, 0.1556], ["H", "4e", 0.0233, 0.2651, 0.1758], ["H", "4e", 0.1327, 0.1745, 0.2903], ["H", "4e", 0.2106, 0.2158, 0.0205], ["H", "4e", 0.3035, 0.5093, 0.7693], ["H", "4e", 0.264, 0.1031, 0.8043], ["H", "4e", 0.3779, 0.0793, 0.0144], ["H", "4e", 0.3012, 0.6287, 0.6202], ["O", "4e", 0.0944, 0.1694, 0.4265], ["O", "4e", 0.1271, 0.9077, 0.358], ["N", "4e", 0.1427, 0.1921, 0.2129], ["N", "4e", 0.2694, 0.1372, 0.0547], ["N", "4e", 0.3839, 0.4838, 0.7026], ["N", "4e", 0.5034, 0.5675, 0.6427]], "relaxed_in": "r²SCAN+rVV10", "starting_structure": "a measured one from the Crystallography Open Database"}, "ground_state": {"method": "r²SCAN+rVV10", "program": "dft", "energy_above_hull_meV_per_atom": 181, "magnetic_order": "none"}, "notes_on_the_results": {"notes": ["Every transition is moved up by 1.17 eV, which makes the least direct gap 4.27 eV, as in HSE06. That is also its band gap, to within 0.02 eV.", "The transition across r²SCAN+rVV10's least direct gap, at Γ, is forbidden or nearly so: its Kane energy 2|p|²/m is under 0.01 eV. The first transition at that point whose mean Kane energy is 1 eV or more lies 0.43 eV higher.", "Direct absorption that is under 1 per μm, but can still matter in a thick piece, begins at the least direct gap of 4.27 eV.", "Some polarisation reaches 1 per μm at 4.64 eV, and at 5.20 eV all of them do, a spread of 0.56 eV. The first polarisation lies at 21° from c and the last at 31° from a, 83° apart.", "Up to 11 eV, the mean ε₂, smoothed by 0.1 eV, has 5 peaks, of which the lowest in energy and the most prominent are 2.1 at 4.8 eV, 7.0 at 5.2 eV, 3.9 at 7.8 eV and 2.9 at 8.5 eV.", "The remaining notes are on the crystal's structure and ground state.", "Its volume ends 7% smaller and its cell's a ends 10% shorter than in the measured structure from which it began. The calculation leaves out thermal and zero-point expansion."]}, "run_times": {"this_property": ["HSE06 single point with band energies (64 atoms, 12 k-points, bands at 9 k-points): 50 s on 16 vCPUs (Intel Xeon).", "r²SCAN+rVV10 single point with independent-particle optics (64 atoms, 32 k-points, 243 bands, k·p interpolation between the k-points): 54 s on 16 vCPUs (AMD EPYC).", "r²SCAN+rVV10 single point with independent-particle optics (64 atoms, 32 k-points, 1 k-point for the optics, 86 empty bands): 31 s on 16 vCPUs (AMD EPYC).", "Together these used 36 vCPU-minutes."]}}